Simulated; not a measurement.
{"formula": "Hf3O3N2", "space_group": "Cmcm", "property": "point defect", "of": {"defect": "interstitial N"}, "method": {"name": "DD-RSH-CAM supercell at one k-point, with the atoms held where r²SCAN left them after a search in PBEsol, and corrected for its size", "program": "VASP 6.6.1, with our DFT code for the band gap and the permittivities, and pydefect 0.10.1 for the correction"}, "notes": ["Charges from +3 to −3 were calculated, in a supercell of 80 atoms whose images lie 10.5 Å apart. There, at one mean-value k-point, away from Γ, VASP relaxed 32 defect structures with PBEsol, and then, with r²SCAN, the best at each charge that the defect held. A relaxation stops, often at its first step in the second functional, once it is predicted to gain under 4 meV more in the first or 8 meV in the second, and that gain is counted. One that runs out of steps may have up to 50 meV left. The size correction (after Kumagai and Oba) uses a static permittivity of 12 to 22 by axis.", "The search stops at a charge of +3, though the defect has more electrons to lose. So a level may be missing where the Fermi level is low.", "Each charge's spin was chosen at a k-point that splits degenerate levels, and in PBEsol unless another came close there, so a higher one may be the true one. Only its likeliest places were calculated, so a lower one may have been missed. Only the nearest neighbours are listed, so longer bonds may be left out.", "The remaining notes are on the crystal's structure and ground state.", "The gap in r²SCAN is typically 20 to 30% too narrow, by our tests."], "caution": "Some of these results are doubtful; see the notes after them.", "values": {"host_band_gap_eV": 5.42, "stable_charges": [3, 1, 0, -1, -3], "further_charges_may_be_stable": true, "transition_levels": [{"charges": "+3/+1", "above_valence_band_eV": 1.63, "below_conduction_band_eV": 3.79}, {"charges": "+1/0", "above_valence_band_eV": 2.12, "below_conduction_band_eV": 3.3}, {"charges": "0/-1", "above_valence_band_eV": 2.58, "below_conduction_band_eV": 2.83}, {"charges": "-1/-3", "above_valence_band_eV": 3.75, "below_conduction_band_eV": 1.66}]}, "structure": {"cell": {"a": 4.031, "b": 10.51, "c": 10.535}, "sites": [["Hf", "4c", 0, 0.1918, 0.25], ["Hf", "8f", 0, 0.1438, 0.5571], ["O", "4c", 0, 0.7519, 0.25], ["O", "8f", 0, 0.0436, 0.116], ["N", "8f", 0, 0.3008, 0.0789]], "relaxed_in": "r²SCAN", "starting_structure": "a calculated one from the Materials Project"}, "ground_state": {"method": "r²SCAN", "program": "our DFT code", "energy_above_hull_meV_per_atom": 25, "magnetic_order": "none"}, "notes_on_the_results": {"notes": ["VASP then ran DD-RSH-CAM on seven of the defect's structures and on the perfect cell, with the atoms held. Those are the states that were stable in r²SCAN or might become so, and the hybrid hasn't tested any other charge. The valence-band top is the perfect cell's highest level, moved by r²SCAN's step from its k-point to the true top, and the gap of 5.4 eV is DD-RSH-CAM's by our DFT code. These values leave out spin–orbit coupling, which hardly changes the ground state's gap. DD-RSH-CAM's share of exact exchange falls from 100% at short range to 20% at long range, which is the inverse of the crystal's electronic permittivity, and is half way between at 0.3 Å. Where a band edge is made of d levels whose shell isn't full, DD-RSH-CAM's gap can be far too wide: by 1 to 3 eV in the monoxides from MnO to NiO (Liu et al., 2020, J. Phys.: Condens. Matter 32, 015502). In our tests it is 0.7 eV too wide in TiO₂, whose shell is empty, and in LiCoO₂, whose cobalt has no moment, it is 6.5 eV where HSE06 gives 4.2.", "As the Fermi level rises through the gap, the defect's charge goes from +3 to +1, then 0, then −1, then −3. (+3/+1) lies 1.63 eV above the valence-band top and 3.79 eV below the conduction-band bottom. It takes more than one electron at once, but there the charge +2 lies 0.03 eV higher, so near that a negative U isn't shown. (+1/0) lies 2.12 eV above the valence-band top and 3.30 eV below the conduction-band bottom. (0/−1) lies 2.58 eV above the valence-band top and 2.83 eV below the conduction-band bottom. (−1/−3) lies 3.75 eV above the valence-band top and 1.66 eV below the conduction-band bottom. It takes more than one electron at once (negative U), and there the charge −2 lies 0.46 eV higher.", "Counting from the valence-band top, the study from r²SCAN's energies, in HSE06's gap of 4.6 eV, has (+3/+1) at 1.13 eV; (+1/0) at 1.52 eV; (0/−1) at 1.95 eV; (−1/−3) at 3.04 eV. That puts (+3/+1) 3.45 eV, (+1/0) 3.06 eV, (0/−1) 2.63 eV and (−1/−3) 1.53 eV below HSE06's conduction-band bottom.", "At a charge of −3, it has 2 Hf at 1.94 Å, and one O atom has moved 0.7 Å away from it. At a charge of −1, it has 1 N at 1.43 Å. At a charge of 0, with one unpaired electron and 57% of the atoms' spin on one N, it has 1 N at 1.35 Å. At a charge of +1, with two unpaired electrons and 77% of the atoms' spin on two N, it has 1 N at 1.29 Å. At a charge of +3, it has 1 N at 1.13 Å, and one N atom has moved 1.2 Å towards it.", "At a charge of +3, DD-RSH-CAM leaves a force of 3.4 eV/Å, net of any in the perfect cell, on an atom, so that state might gain up to some tenths of an eV by relaxing.", "The remaining notes are on the crystal's structure and ground state.", "The crystal lies 25 meV per atom above another structure of this formula, one from our own calculations in space group Cmc2_1."], "on_the_method": {"known_error": "This sort of defect wasn't checked systematically, but donors' levels deeper than 0.1 eV were 0.4 eV from measured ones on average, and anion vacancies' 0.2 eV."}}, "run_times": {"this_property": ["Our DFT code, r²SCAN DFPT permittivity and Born charges with their ground state (16 atoms, 48 k-points, further k-points of its own for the field's response): 32 s on 16 vCPUs (AMD EPYC).", "Our DFT code, RPA@r²SCAN dielectric matrix at one q-point with its ground state (16 atoms, 3 k-points, 931 empty bands, 150 eV screening cutoff): 15 s on 16 vCPUs (AMD EPYC).", "Our DFT code, DD-RSH-CAM single point (16 atoms, 24 k-points): 52 s on 16 vCPUs (AMD EPYC).", "Our DFT code, DD-RSH-CAM's screened stand-in single point with band energies (16 atoms, 24 k-points, bands at 3 k-points): 58 s on 16 vCPUs (AMD EPYC).", "Our DFT code, r²SCAN single point (16 atoms, 48 k-points): 7 s on 4 vCPUs (Intel Xeon).", "Our DFT code, HSE06 single point with band energies (16 atoms, 24 k-points, bands at 3 k-points): 56 s on 16 vCPUs (Intel Xeon).", "Our DFT code, r²SCAN single point with band energies (16 atoms, 96 k-points, bands at 4 k-points): 12 s on 4 vCPUs (Intel Xeon 6975P-C).", "Our DFT code, r²SCAN DFPT Γ-point phonons, permittivity and Born charges with their ground state (16 atoms, 48 k-points, further k-points of its own for the field's response): 60 s on 16 vCPUs (AMD EPYC).", "pydefect, finite-size charge corrections, 43 runs: 2 to 4 s each on 4 vCPUs (AMD EPYC), summing to 95 s.", "Its runs, timed or not, include those on the perfect crystal, and the semilocal search for the defect's structures."]}}